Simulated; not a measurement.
{"material": "amorphous Ta₀.₈La₀.₂O₂.₃ on InAs", "family": "amorphous insulators on silicon, germanium and other cubic channels", "design": {"channel": "InAs", "host": "Ta", "guest": "La", "share": 0.2, "nitrogen": 0}, "what": "one cell of amorphous Ta₀.₈La₀.₂O₂.₃", "formula": "La6Ta24O69", "method": "Quenched from the melt with the learned potential PET-MAD, which also gave the vibrations, and relaxed with its cell in r²SCAN (our DFT code). The gap with vibrations is from one snapshot, so its difference from the gap at rest is noisy. A gap is at Γ. It passes over one filled level for every 20 anions, and up to as many empty ones that are spread over fewer than ten atoms. The optical permittivity is from r²SCAN in VASP.", "check_against_measurements": {"summary": "This method failed its check, against internal photoemission from one group on 12 channels and photoemission from seven groups on silicon. Between channels, a change in the insulator's conduction edge over the channel's valence edge was 0.68 eV off (root mean square), where 0.5 was allowed and predicting no change gives 0.70. A change of insulator was 0.69 eV off for electrons, against 0.64, and 0.87 for holes, against 0.92. Without silica, both were about twice as far off as predicting no change. Against internal photoemission, the conduction edges of insulators other than silica lay 0.5 eV too low on silicon, on average, and 0.5 eV too high on germanium. Barriers for holes were 0.7 eV too high on average, and Al₂O₃'s and HfO₂'s on silicon 0.9 to 2.3 eV too high. Nine of the alloy channels weren't compared, SiGe among them. The channel's gap, which the barrier for electrons subtracts, is unchecked, as are the density, the permittivity and the bonds.", "properties": {}}, "caveats": ["By our own rule, a cell is partly crystallised if its cations' strongest Bragg peak is over half a perfect crystal's. Glassy ones have 0.15 to 0.4 of it, and some lie between.", "The hybrid's gaps of these glasses can miss those of real films by about 2 eV either way. Silica's is 9.9 eV against a measured 8.9 (Afanas'ev and Stesmans, 2000)."], "quench_ps": 13.8, "partly_crystallised": false, "density_g_cm3": 7.188, "optical_permittivity_zz": 4.176, "gap_ev": {"r2scan": 4.022, "hse06": 5.095, "dielectric_dependent_pbe0": 5.765, "dielectric_dependent_pbe0_with_vibrations": 5.495}, "cations": {"La": {"anions_around": 7.5, "median_bond_angstrom": 2.511}, "Ta": {"anions_around": 5.75, "median_bond_angstrom": 1.984}}, "largest_force_left_ev_angstrom": 0.044, "structure_from_learned_potential": {"lattice_angstrom": [[11.321, 0.0, 0.0], [0.0, 11.321, 0.0], [0.0, 0.0, 11.321]], "sites_fractional": [["O", 0.7027, 0.5795, 0.5587], ["Ta", 0.1209, 0.2349, 0.8675], ["Ta", 0.5884, 0.3201, 0.7802], ["Ta", 0.4508, 0.7452, 0.632], ["O", 0.6035, 0.9459, 0.8635], ["O", 0.2235, 0.3749, 0.8379], ["O", 0.5022, 0.2827, 0.3736], ["Ta", 0.9038, 0.987, 0.6495], ["La", 0.8587, 0.1489, 0.9563], ["O", 0.5908, 0.6392, 0.0318], ["O", 0.9763, 0.1106, 0.5574], ["O", 0.0209, 0.8666, 0.0455], ["Ta", 0.2566, 0.232, 0.5895], ["Ta", 0.4106, 0.7911, 0.3639], ["O", 0.4577, 0.4263, 0.8156], ["O", 0.5308, 0.1318, 0.7671], ["O", 0.5615, 0.8135, 0.2501], ["O", 0.8946, 0.1562, 0.1649], ["Ta", 0.8276, 0.4943, 0.6342], ["O", 0.0979, 0.0727, 0.9317], ["Ta", 0.6104, 0.7788, 0.9173], ["La", 0.2526, 0.5468, 0.2342], ["O", 0.3298, 0.3723, 0.6223], ["O", 0.3587, 0.1442, 0.2446], ["O", 0.1478, 0.2897, 0.486], ["O", 0.7752, 0.1253, 0.6524], ["O", 0.1265, 0.1551, 0.1973], ["O", 0.6926, 0.5009, 0.2227], ["O", 0.1127, 0.3947, 0.2667], ["Ta", 0.8946, 0.6452, 0.8861], ["O", 0.6919, 0.8399, 0.0549], ["O", 0.1611, 0.5476, 0.6744], ["Ta", 0.6671, 0.9409, 0.19], ["O", 0.9517, 0.2737, 0.3691], ["O", 0.5815, 0.0588, 0.2695], ["O", 0.4714, 0.6083, 0.2896], ["O", 0.274, 0.7514, 0.2729], ["Ta", 0.3583, 0.3729, 0.9559], ["O", 0.9566, 0.3922, 0.5753], ["O", 0.4176, 0.0544, 0.0208], ["O", 0.5477, 0.7177, 0.7679], ["O", 0.7075, 0.429, 0.75], ["Ta", 0.6092, 0.0209, 0.6597], ["O", 0.5523, 0.302, 0.6262], ["O", 0.2634, 0.232, 0.0015], ["O", 0.8724, 0.6139, 0.0431], ["La", 0.9626, 0.0382, 0.3371], ["O", 0.1532, 0.5513, 0.435], ["O", 0.8994, 0.4148, 0.1592], ["La", 0.7683, 0.7561, 0.4801], ["O", 0.9047, 0.5122, 0.7949], ["O", 0.9296, 0.884, 0.5193], ["Ta", 0.5549, 0.0975, 0.9433], ["O", 0.576, 0.0714, 0.5114], ["O", 0.4829, 0.9109, 0.655], ["O", 0.3633, 0.4389, 0.101], ["O", 0.0335, 0.6539, 0.2057], ["O", 0.4899, 0.2658, 0.9518], ["O", 0.8959, 0.9788, 0.8318], ["Ta", 0.2688, 0.0997, 0.1203], ["O", 0.2176, 0.6944, 0.0606], ["O", 0.0353, 0.2885, 0.0159], ["O", 0.6718, 0.0652, 0.06], ["O", 0.4033, 0.9478, 0.369], ["O", 0.9779, 0.2387, 0.7993], ["Ta", 0.6106, 0.6378, 0.1956], ["Ta", 0.0502, 0.4236, 0.4289], ["Ta", 0.3006, 0.7312, 0.9208], ["O", 0.0678, 0.8686, 0.31], ["O", 0.4409, 0.7944, 0.9664], ["La", 0.1072, 0.7249, 0.5883], ["O", 0.3071, 0.7104, 0.7394], ["O", 0.76, 0.7275, 0.8461], ["Ta", 0.4723, 0.1248, 0.3778], ["O", 0.3155, 0.559, 0.8983], ["Ta", 0.0012, 0.2822, 0.1813], ["O", 0.2286, 0.9407, 0.133], ["Ta", 0.3091, 0.5159, 0.7253], ["O", 0.0582, 0.9162, 0.7033], ["O", 0.7811, 0.1311, 0.4092], ["Ta", 0.1214, 0.8075, 0.1715], ["O", 0.5416, 0.7487, 0.4857], ["O", 0.9169, 0.5231, 0.3729], ["O", 0.7494, 0.3641, 0.5265], ["O", 0.2182, 0.8713, 0.883], ["O", 0.0258, 0.7364, 0.8475], ["O", 0.3471, 0.13, 0.5039], ["Ta", 0.0552, 0.915, 0.8808], ["O", 0.4303, 0.5696, 0.6131], ["O", 0.2028, 0.1636, 0.7298], ["O", 0.7397, 0.9072, 0.6411], ["Ta", 0.8446, 0.2263, 0.5147], ["Ta", 0.8798, 0.571, 0.2162], ["La", 0.5558, 0.4449, 0.4813], ["O", 0.319, 0.7663, 0.511], ["O", 0.9134, 0.6403, 0.5978], ["O", 0.766, 0.6956, 0.2641], ["O", 0.6893, 0.2182, 0.8859], ["O", 0.7984, 0.9267, 0.2786]]}, "structure_after_r2scan": {"lattice_angstrom": [[11.318, -0.026, 0.205], [-0.026, 11.446, 0.265], [0.205, 0.265, 11.209]], "sites_fractional": [["O", 0.7042, 0.5798, 0.5496], ["Ta", 0.1244, 0.2354, 0.8668], ["Ta", 0.5856, 0.3146, 0.7779], ["Ta", 0.4492, 0.747, 0.6322], ["O", 0.6002, 0.9378, 0.868], ["O", 0.2284, 0.3754, 0.8381], ["O", 0.5157, 0.282, 0.3696], ["Ta", 0.8987, 0.9872, 0.654], ["La", 0.8618, 0.1543, 0.9576], ["O", 0.5858, 0.626, 0.0256], ["O", 0.9708, 0.1114, 0.5562], ["O", 0.0209, 0.859, 0.044], ["Ta", 0.2663, 0.2386, 0.5878], ["Ta", 0.4057, 0.7959, 0.3626], ["O", 0.4599, 0.4249, 0.8125], ["O", 0.5296, 0.1259, 0.7693], ["O", 0.5612, 0.8186, 0.2613], ["O", 0.8963, 0.1602, 0.1671], ["Ta", 0.8283, 0.4947, 0.6274], ["O", 0.0912, 0.0725, 0.9307], ["Ta", 0.6046, 0.7682, 0.9165], ["La", 0.2607, 0.5486, 0.2301], ["O", 0.3307, 0.3822, 0.6154], ["O", 0.36, 0.1528, 0.2478], ["O", 0.1498, 0.2881, 0.4902], ["O", 0.7691, 0.1232, 0.6538], ["O", 0.1259, 0.1562, 0.2044], ["O", 0.6915, 0.517, 0.2274], ["O", 0.1154, 0.3964, 0.2588], ["Ta", 0.8932, 0.6449, 0.8814], ["O", 0.6744, 0.8136, 0.0732], ["O", 0.16, 0.5513, 0.6739], ["Ta", 0.6707, 0.9395, 0.1933], ["O", 0.9562, 0.2731, 0.3709], ["O", 0.585, 0.0581, 0.2636], ["O", 0.4727, 0.6183, 0.2851], ["O", 0.2705, 0.7546, 0.2725], ["Ta", 0.3614, 0.3676, 0.9565], ["O", 0.9564, 0.3929, 0.576], ["O", 0.4251, 0.0512, 0.0355], ["O", 0.5438, 0.7133, 0.7717], ["O", 0.7085, 0.4206, 0.7449], ["Ta", 0.605, 0.0168, 0.6605], ["O", 0.5476, 0.3006, 0.6243], ["O", 0.2636, 0.2235, 0.9993], ["O", 0.8761, 0.6116, 0.0423], ["La", 0.965, 0.0403, 0.3406], ["O", 0.1638, 0.5404, 0.4271], ["O", 0.8951, 0.4145, 0.1668], ["La", 0.7716, 0.7626, 0.476], ["O", 0.8956, 0.5154, 0.7915], ["O", 0.93, 0.8867, 0.5251], ["Ta", 0.5593, 0.0885, 0.9433], ["O", 0.5739, 0.0669, 0.5092], ["O", 0.4769, 0.9091, 0.6632], ["O", 0.3641, 0.4255, 0.103], ["O", 0.0321, 0.6541, 0.2082], ["O", 0.4899, 0.2583, 0.9489], ["O", 0.8948, 0.9811, 0.8356], ["Ta", 0.2696, 0.1014, 0.129], ["O", 0.2137, 0.6915, 0.062], ["O", 0.0393, 0.2939, 0.0139], ["O", 0.6854, 0.047, 0.0509], ["O", 0.3977, 0.9507, 0.3636], ["O", 0.9844, 0.2448, 0.7971], ["Ta", 0.615, 0.6554, 0.1874], ["Ta", 0.0549, 0.4202, 0.4254], ["Ta", 0.2993, 0.7282, 0.9193], ["O", 0.0539, 0.8627, 0.3108], ["O", 0.4352, 0.7883, 0.9733], ["La", 0.1029, 0.7349, 0.5991], ["O", 0.3026, 0.7091, 0.7392], ["O", 0.7603, 0.7319, 0.8479], ["Ta", 0.476, 0.1282, 0.3736], ["O", 0.316, 0.5563, 0.8993], ["Ta", 0.0003, 0.2881, 0.1811], ["O", 0.2212, 0.9453, 0.1351], ["Ta", 0.3063, 0.5173, 0.7247], ["O", 0.0586, 0.9244, 0.7015], ["O", 0.7782, 0.1366, 0.4075], ["Ta", 0.1193, 0.8053, 0.1756], ["O", 0.5405, 0.7566, 0.4855], ["O", 0.9197, 0.5184, 0.3753], ["O", 0.7508, 0.3673, 0.5196], ["O", 0.2179, 0.8693, 0.8788], ["O", 0.0237, 0.7388, 0.8365], ["O", 0.3513, 0.1335, 0.502], ["Ta", 0.0568, 0.9175, 0.8804], ["O", 0.4341, 0.5745, 0.6145], ["O", 0.2136, 0.1683, 0.7326], ["O", 0.7361, 0.9075, 0.6444], ["Ta", 0.8399, 0.2271, 0.5119], ["Ta", 0.8782, 0.5726, 0.2196], ["La", 0.5611, 0.4496, 0.473], ["O", 0.3169, 0.7685, 0.5147], ["O", 0.9136, 0.6431, 0.5925], ["O", 0.774, 0.7009, 0.2658], ["O", 0.6878, 0.2104, 0.8847], ["O", 0.798, 0.9286, 0.286]]}, "run_times": ["r²SCAN and HSE06 on the channel's crystal in our DFT code (8 atoms): 52 s on 16 vCPUs (AMD EPYC).", "melt, quench and vibrations of the glass with PET-MAD, 6 runs (99 atoms): 1,501 to 2,446 s each on 4 vCPUs (AMD EPYC).", "r²SCAN relaxation of the glass in our DFT code, 6 runs (99 atoms): 170 to 598 s each on 16 vCPUs (AMD EPYC, Intel Xeon).", "levels of the glass in our DFT code, once with HSE06 and twice with dielectric-dependent PBE0, 6 runs (99 atoms): 294 to 474 s each on 16 vCPUs (AMD EPYC, Intel Xeon).", "melt and quench of the insulator on the channel with PET-MAD, 10 runs (245 atoms): 553 to 1,244 s each on 16 vCPUs (AMD EPYC, Intel Xeon).", "r²SCAN relaxation of the stack in our DFT code, 10 runs (245 atoms): 449 to 1,393 s each on 16 vCPUs (AMD EPYC, Intel Xeon)."]}